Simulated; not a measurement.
{"formula": "SrMnP", "space_group": "P4/nmm", "property": "band gap", "method": {"name": "HSE06, without phonons or spin–orbit coupling", "program": "dft", "known_error": "In our tests HSE06 closed several narrow gaps, of up to 0.3 eV, and an optical one of 0.75 eV. A zero can also be false where the real crystal has a lower symmetry."}, "notes": ["The run keeps the crystal's symmetry, so it could miss a gap that needs orbitals or charges to order.", "The remaining notes are on the crystal's structure and ground state.", "r²SCAN+rVV10 can give a metal moments that are too large, or that the real one lacks, and can choose the wrong order.", "r²SCAN's large moments on Mn made several metals' volumes over 5% too large in our tests."], "structure": {"origin_choice": 2, "cell": {"a": 3.955, "c": 9.328}, "sites": [["Sr", "2c", 0.25, 0.25, 0.3102], ["Mn", "2a", 0.75, 0.25, 0], ["P", "2c", 0.25, 0.25, 0.849]], "relaxed_in": "r²SCAN+rVV10", "starting_structure": "a calculated one from the Alexandria database"}, "values": {"band_gap_eV": 0.0}, "ground_state": {"method": "r²SCAN+rVV10", "program": "dft", "energy_above_hull_meV_per_atom": 80, "band_gap_eV": 0.0, "magnetic_order": "antiferromagnetic"}, "notes_on_the_results": {"notes": ["The valence and conduction bands overlap, by at least 0.40 eV."]}, "run_times": {"this_property": ["HSE06 single point with band energies (6 atoms, 147 k-points, bands at 10 k-points, spin-polarised): 67 s on 16 vCPUs (Intel Xeon).", "HSE06 single point (6 atoms, 147 k-points, spin-polarised): 41 s on 16 vCPUs (Intel Xeon).", "Together these used 29 vCPU-minutes."]}}